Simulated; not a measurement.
{"material": "amorphous SiO₂/largely crystalline HfO₂ with an oxide layer of Po, at 3.6×10¹⁴ cations/cm²", "family": "thinner and thicker dipole layers between amorphous silica and largely crystalline hafnia", "design": {"dopant": "Po", "codopant": null, "share": 50, "cations": 4}, "added_cations_1e14_per_cm2": {"Po": 3.63}, "method": "Learned potentials made this structure. NEP89 quenched the two films, and PET-MAD relaxed them, and then, with every mass set to 25 u, melted the middle of the stack at 5000 K, held it at 3200 K for 4.5 ps, cooled it to 1400 K in 9 ps and then to 100 K, and relaxed it. r²SCAN at 500 eV (PAW, Γ point, dipole correction) then relaxed it for up to 12 steps, towards 0.12 eV/Å. Atoms tagged 0 stayed where the potentials put them, and those tagged 2 moved as one body. The undoped stacks' and crystalline oxides' values were calculated beforehand in the DFT code, with the same PAW files. A threshold shift is the vacuum step of a blank, which is the same stack with a layer of HfO₂, less this stack's. The blank's layer has as many cations as this one. What HSE06 adds to the blank is taken from a blank with eight. No cell was tested for whether bonds still join the silica to the hafnia.", "check_against_measurements": "At this dose the method failed its check. With La, Al and Y, mean shifts from the blank were 0.165 V off, where predicting no shift gives 0.166, though the three came out in the measured order. From the stack with no layer, which wasn't the check's zero, they were 0.05 V off. The measured values were interpolated or scaled from other doses, and the other elements and quantities are unchecked at this one. No measured shift was compared for Po.", "limits": "There is no silicon channel, gate metal or fixed charge, and the layer was put at the interface by hand. The potentials have no explicit long-range electrostatics. PET-MAD's energies favour large dipoles more than r²SCAN's do, so it probably exaggerates differences between layers. The slab's free faces can set its gap. The melt's height is fixed by an assumed volume for each oxide, which the added thickness mostly repeats.", "note": "This is one small glass. Its step scatters from glass to glass by 0.6 to 1.2 V, depending on the layer, so only the mean of many is a prediction. A state's shares are as the DFT code divides it among the atoms, and another division would give other shares.", "zero_of_the_shifts": "The blank only adds HfO₂ to HfO₂, which should shift nothing, yet its vacuum step lies 0.21 ± 0.05 V from that of the stack with no layer, for an unknown cause. So the zero of these shifts is unsure by about that much, and those from the blank were mostly more negative than the measured ones.", "threshold_shift_of_all_cells_V": {"mean": -0.795, "standard_error": 0.072, "cells": 125, "mean_from_the_stack_with_no_layer": -0.567}, "r2SCAN": {"vacuum_step_hafnia_less_silica_eV": -0.762, "slab_gap_eV": 3.072, "highest_filled_state_shares": {"O": 0.95, "Si": 0.0, "Hf": 0.05, "Po": 0.0}, "lowest_empty_state_shares": {"O": 0.47, "Si": 0.01, "Hf": 0.07, "Po": 0.46}, "threshold_shift_V": -1.107, "largest_force_left_eV_per_angstrom": 0.032, "dopants": {"Po": {"effective_coordination_number": 3.37, "oxygen_bond_angstrom": 2.053, "share_of_its_oxygens_on_Si": 0.36, "share_of_its_oxygens_on_Hf": 0.71}}, "Si_O_Si_bridges": 41, "oxygens_on_one_Si": 14, "O_O_bonds": 0}, "structure_from_the_learned_potentials": {"cell_angstrom": [10.5, 10.5, 28.0], "elements": "O O O O Si O O Si Si Si O O Si O O O O Si Si O O O O O Si Si O Si O O O O O Si Si Si O Si Si Si Si O O O O O O Si O O O O O O O O O O Si Si Si O O Si O O Si O O O Si O O O Hf O O Hf O O O Hf O O Hf O Hf Hf O O O O Hf Hf Hf O O O Hf Hf O O O O O O O Hf Hf Hf Hf O O Hf Hf O O O O Hf O O Hf Hf O Hf O Hf O O O Hf O O O O O O Hf O O O O O O O O O Po Po Po O Po O O O", "tags": "010010111110011101101110100110101000000001110010011010100001000001101110212112121222212221121112211222222211111112221111121121121212121222221211111111111111", "positions_angstrom": [[6.782, 2.084, 7.482], [9.87, 7.517, 10.437], [2.41, 1.189, 8.279], [6.141, 0.869, 5.242], [9.068, 2.34, 11.086], [6.708, 7.78, 6.511], [5.827, 5.542, 12.246], [8.496, 3.252, 13.896], [0.103, 4.305, 9.549], [7.46, 9.165, 12.107], [0.494, 5.202, 10.863], [4.824, 8.987, 5.363], [7.979, 6.825, 6.929], [6.256, 10.209, 12.167], [4.84, 5.996, 9.925], [1.899, 7.275, 11.109], [10.348, 5.186, 8.164], [2.197, 8.857, 10.934], [8.376, 7.516, 9.847], [9.706, 1.882, 7.885], [4.231, 0.097, 13.892], [2.03, 9.273, 9.392], [2.722, 5.286, 14.856], [5.014, 4.557, 7.679], [6.122, 2.478, 10.785], [10.426, 5.354, 6.549], [1.465, 5.712, 6.097], [2.572, 2.234, 9.561], [2.895, 1.331, 10.853], [2.702, 5.34, 8.375], [1.21, 3.127, 9.489], [10.083, 3.88, 5.992], [8.909, 9.844, 12.526], [9.359, 0.531, 8.719], [7.016, 2.098, 5.869], [4.957, 0.007, 5.97], [5.346, 5.989, 5.421], [6.513, 0.741, 8.339], [1.21, 9.049, 8.003], [5.143, 7.518, 6.03], [9.977, 2.309, 6.338], [7.576, 8.737, 10.528], [9.748, 0.253, 15.011], [9.241, 3.581, 10.057], [9.336, 6.486, 6.053], [7.905, 10.429, 8.358], [5.092, 2.428, 12.056], [2.366, 6.455, 7.248], [0.948, 1.643, 6.003], [7.528, 2.022, 11.338], [5.77, 1.258, 9.727], [7.331, 5.355, 7.118], [5.158, 1.887, 16.723], [8.602, 1.874, 5.529], [3.747, 3.424, 9.629], [1.222, 7.476, 7.793], [6.362, 3.542, 5.469], [3.753, 7.246, 6.894], [2.174, 0.802, 6.683], [6.196, 5.476, 10.687], [5.979, 4.816, 6.399], [10.334, 9.829, 8.278], [5.356, 10.391, 7.568], [4.13, 4.898, 8.996], [1.809, 9.721, 6.655], [8.14, 4.837, 13.899], [9.55, 1.492, 15.986], [3.577, 0.885, 5.863], [3.717, 9.086, 11.365], [9.469, 2.774, 12.618], [0.407, 6.721, 11.385], [8.545, 7.534, 8.248], [7.773, 5.479, 20.931], [6.297, 3.944, 10.169], [2.521, 6.598, 21.228], [2.487, 6.747, 19.125], [3.614, 2.571, 14.261], [9.523, 1.346, 21.229], [0.203, 9.475, 17.708], [7.771, 8.005, 20.739], [5.262, 4.627, 14.505], [4.271, 4.014, 22.328], [4.263, 2.758, 20.745], [6.022, 7.97, 22.691], [2.521, 1.349, 21.229], [7.36, 7.862, 13.076], [6.023, 6.596, 21.223], [4.271, 9.263, 22.326], [2.524, 5.164, 22.758], [0.381, 1.683, 16.949], [2.46, 9.313, 18.848], [0.768, 8.004, 20.742], [6.63, 10.489, 17.426], [7.909, 2.762, 18.655], [4.428, 5.778, 16.084], [6.025, 5.162, 22.751], [0.77, 2.755, 20.747], [1.392, 4.244, 17.326], [1.753, 0.129, 17.506], [6.022, 1.347, 21.228], [9.522, 2.719, 22.699], [2.519, 7.971, 22.697], [6.022, 10.411, 22.754], [2.523, 10.413, 22.755], [4.271, 0.232, 20.936], [7.771, 2.755, 20.744], [6.299, 3.91, 18.654], [0.536, 2.948, 18.619], [5.427, 1.628, 14.776], [6.666, 6.266, 13.984], [4.624, 2.886, 18.414], [5.816, 6.939, 19.022], [2.623, 9.954, 15.913], [0.771, 9.26, 22.326], [7.772, 9.259, 22.324], [9.522, 10.409, 22.756], [4.892, 9.517, 17.544], [2.452, 1.794, 18.783], [6.138, 10.29, 15.472], [4.363, 0.314, 11.935], [9.349, 4.027, 18.272], [7.772, 0.23, 20.937], [4.001, 8.055, 18.68], [4.388, 9.11, 15.466], [9.521, 7.968, 22.694], [0.772, 7.804, 18.554], [4.035, 4.471, 17.461], [7.773, 4.013, 22.324], [0.678, 6.918, 16.639], [9.521, 5.162, 22.753], [1.188, 9.666, 11.985], [0.772, 4.011, 22.331], [7.152, 2.366, 14.16], [6.021, 2.722, 22.696], [7.617, 8.768, 17.649], [0.772, 0.228, 20.936], [0.774, 5.477, 20.937], [2.52, 2.722, 22.701], [9.524, 6.596, 21.224], [4.263, 8.007, 20.742], [4.915, 7.404, 14.506], [4.271, 5.481, 20.936], [8.17, 1.426, 16.941], [9.476, 2.944, 15.198], [9.595, 6.886, 19.107], [6.509, 6.229, 16.152], [6.198, 1.286, 19.023], [9.592, 1.004, 10.273], [0.778, 5.178, 15.705], [7.59, 6.783, 18.0], [3.825, 4.172, 13.154], [9.573, 1.613, 19.214], [10.475, 9.191, 13.582], [0.004, 7.047, 12.932], [3.671, 7.463, 16.759], [7.561, 6.181, 10.278]]}, "structure_after_r2SCAN": {"cell_angstrom": [10.5, 10.5, 28.0], "elements": "O O O O Si O O Si Si Si O O Si O O O O Si Si O O O O O Si Si O Si O O O O O Si Si Si O Si Si Si Si O O O O O O Si O O O O O O O O O O Si Si Si O O Si O O Si O O O Si O O O Hf O O Hf O O O Hf O O Hf O Hf Hf O O O O Hf Hf Hf O O O Hf Hf O O O O O O O Hf Hf Hf Hf O O Hf Hf O O O O Hf O O Hf Hf O Hf O Hf O O O Hf O O O O O O Hf O O O O O O O O O Po Po Po O Po O O O", "tags": "010010111110011101101110100110101000000001110010011010100001000001101110212112121222212221121112211222222211111112221111121121121212121222221211111111111111", "positions_angstrom": [[6.782, 2.084, 7.482], [9.96, 7.45, 10.42], [2.41, 1.189, 8.279], [6.141, 0.869, 5.242], [9.193, 2.322, 11.039], [6.708, 7.78, 6.511], [5.964, 5.461, 12.183], [8.771, 3.205, 13.81], [0.157, 4.287, 9.524], [7.67, 9.148, 12.091], [0.597, 5.148, 10.833], [4.824, 8.987, 5.363], [7.979, 6.825, 6.929], [6.456, 10.188, 12.154], [4.9, 5.973, 9.902], [2.012, 7.233, 11.03], [10.348, 5.186, 8.164], [2.338, 8.808, 10.876], [8.464, 7.476, 9.844], [9.706, 1.882, 7.885], [4.402, 0.014, 13.735], [2.056, 9.276, 9.368], [2.993, 5.252, 14.758], [5.014, 4.557, 7.679], [6.241, 2.46, 10.793], [10.426, 5.354, 6.549], [1.465, 5.712, 6.097], [2.615, 2.216, 9.563], [3.01, 1.309, 10.83], [2.702, 5.34, 8.375], [1.242, 3.09, 9.476], [10.083, 3.88, 5.992], [9.14, 9.788, 12.472], [9.359, 0.531, 8.719], [7.016, 2.098, 5.869], [4.957, 0.007, 5.97], [5.346, 5.989, 5.421], [6.513, 0.741, 8.339], [1.21, 9.049, 8.003], [5.143, 7.518, 6.03], [9.977, 2.309, 6.338], [7.704, 8.72, 10.509], [10.157, 0.261, 14.808], [9.288, 3.574, 10.016], [9.336, 6.486, 6.053], [7.905, 10.429, 8.358], [5.253, 2.358, 12.09], [2.366, 6.455, 7.248], [0.948, 1.643, 6.003], [7.655, 2.039, 11.325], [5.827, 1.221, 9.768], [7.331, 5.355, 7.118], [5.54, 1.731, 16.53], [8.602, 1.874, 5.529], [3.765, 3.43, 9.638], [1.222, 7.476, 7.793], [6.362, 3.542, 5.469], [3.753, 7.246, 6.894], [2.174, 0.802, 6.683], [6.272, 5.43, 10.62], [5.979, 4.816, 6.399], [10.334, 9.829, 8.278], [5.356, 10.391, 7.568], [4.13, 4.898, 8.996], [1.809, 9.721, 6.655], [8.419, 4.782, 13.765], [9.948, 1.461, 15.825], [3.577, 0.885, 5.863], [3.897, 9.016, 11.175], [9.712, 2.71, 12.526], [0.53, 6.665, 11.35], [8.545, 7.534, 8.248], [8.21, 5.34, 20.731], [6.35, 3.893, 10.105], [2.958, 6.46, 21.028], [2.908, 6.651, 18.926], [3.818, 2.503, 14.302], [9.96, 1.208, 21.029], [0.562, 9.391, 17.569], [8.208, 7.867, 20.539], [5.53, 4.499, 14.411], [4.708, 3.876, 22.128], [4.7, 2.619, 20.545], [6.459, 7.832, 22.491], [2.958, 1.211, 21.029], [7.619, 7.814, 13.021], [6.46, 6.458, 21.023], [4.708, 9.125, 22.126], [2.961, 5.026, 22.558], [0.802, 1.636, 16.746], [2.866, 9.232, 18.666], [1.206, 7.866, 20.542], [6.974, 10.433, 17.147], [8.33, 2.651, 18.466], [4.761, 5.654, 16.003], [6.462, 5.024, 22.551], [1.207, 2.617, 20.547], [1.784, 4.237, 17.187], [2.109, 0.029, 17.336], [6.46, 1.208, 21.028], [9.96, 2.581, 22.499], [2.956, 7.833, 22.497], [6.459, 10.272, 22.554], [2.96, 10.274, 22.555], [4.708, 0.094, 20.736], [8.208, 2.616, 20.544], [6.706, 3.766, 18.454], [0.966, 2.869, 18.451], [5.692, 1.534, 14.554], [6.912, 6.182, 13.859], [5.036, 2.732, 18.252], [6.264, 6.845, 18.816], [2.892, 9.768, 15.745], [1.209, 9.122, 22.126], [8.21, 9.121, 22.124], [9.96, 10.271, 22.556], [5.271, 9.417, 17.326], [2.868, 1.692, 18.586], [6.432, 10.199, 15.2], [4.531, 0.228, 11.797], [9.758, 3.912, 18.034], [8.21, 0.092, 20.737], [4.407, 7.984, 18.513], [4.682, 8.997, 15.286], [9.958, 7.83, 22.494], [1.176, 7.709, 18.378], [4.4, 4.317, 17.341], [8.211, 3.874, 22.124], [0.961, 6.873, 16.434], [9.958, 5.024, 22.553], [1.448, 9.617, 12.03], [1.21, 3.873, 22.131], [7.451, 2.31, 14.086], [6.458, 2.584, 22.496], [7.994, 8.715, 17.362], [1.21, 0.09, 20.736], [1.211, 5.338, 20.738], [2.958, 2.583, 22.501], [9.961, 6.457, 21.024], [4.7, 7.868, 20.542], [5.172, 7.286, 14.338], [4.708, 5.342, 20.736], [8.574, 1.328, 16.755], [9.807, 2.923, 15.072], [9.99, 6.775, 18.905], [6.827, 6.139, 15.996], [6.616, 1.15, 18.816], [9.672, 0.973, 10.253], [1.062, 5.103, 15.602], [8.013, 6.764, 17.795], [4.003, 4.075, 13.172], [10.02, 1.521, 19.01], [10.678, 9.093, 13.542], [0.202, 6.963, 12.908], [4.031, 7.361, 16.617], [7.637, 6.14, 10.229]]}, "run_times": ["melt and quench of 2 cells with the learned potential PET-MAD, 64 runs (156 atoms): 1,996 to 5,693 s each on 4 vCPUs (AMD EPYC, Intel Xeon).", "r²SCAN relaxation, 128 runs (156 atoms): 351 to 2,498 s each on 16 vCPUs (AMD EPYC, Intel Xeon).", "HSE06 single point, 4 runs (156 atoms): 860 to 1,402 s each on 16 vCPUs (AMD EPYC, Intel Xeon)."]}